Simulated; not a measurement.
{"formula": "Rb4Au2BrCl", "space_group": "P2/m", "property": "point defect", "of": {"defect": "Cl vacancy"}, "method": {"name": "r²SCAN+rVV10 supercell at one k-point, searched from several starting structures in PBEsol, corrected for its size, and set against HSE06's band edges", "program": "VASP 6.6.1, with our DFT code for the band edges and the permittivity, and pydefect 0.10.1 for the correction", "known_error": "Seven anion vacancies' levels were 0.6 eV from measured ones on average; formation energies were 0.5 eV off for Schottky and Frenkel pairs, nearly all in halides, and a like calculation of neutral oxygen vacancies was 0.8 eV off."}, "notes": ["Charges from +3 to −1 were calculated, in a supercell of 48 atoms whose images lie 9.7 Å apart. There, at one mean-value k-point, away from Γ, VASP relaxed eleven defect structures with PBEsol, and then, with r²SCAN+rVV10, the best at each charge that the defect held. A relaxation stops, often at its first step in the second functional, once it is predicted to gain under 4 meV more in the first or 8 meV in the second, and that gain is counted. One that runs out of steps may have up to 50 meV left. The size correction (after Kumagai and Oba) uses a static permittivity of 5.1 to 5.2 by axis.", "The remaining notes are on the crystal's structure and ground state.", "In our tests on compounds of Rh, Ir, Pd, Pt or Au with oxygen or a halogen, the gap in r²SCAN+rVV10 was typically 30 to 50% narrower than HSE06's, which may itself be too wide."], "caution": "Some of these results are doubtful; see the notes after them.", "structure": {"cell": {"a": 8.243, "b": 4.756, "c": 8.399, "beta": 109.07}, "sites": [["Rb", "2m", 0.254, 0, 0.7433], ["Rb", "2n", 0.2597, 0.5, 0.261], ["Au", "1a", 0, 0, 0], ["Au", "1e", 0.5, 0.5, 0], ["Br", "1f", 0, 0.5, 0.5], ["Cl", "1g", 0.5, 0, 0.5]], "relaxed_in": "r²SCAN+rVV10", "starting_structure": "a calculated one from the Alexandria database"}, "values": {"stable_charges": null, "transition_levels": null, "formation_energy_with_fermi_level_at_valence_band_top_eV": null, "formation_energy_with_fermi_level_in_mid_gap_eV": null}, "ground_state": {"method": "r²SCAN+rVV10", "program": "our DFT code", "energy_above_hull_meV_per_atom": 65, "magnetic_order": "none"}, "notes_on_the_results": {"notes": ["The band edges are HSE06's, by our DFT code, 3.3 eV apart. Aligned by the mean electrostatic potential, HSE06's valence-band top lies 0.02 eV above r²SCAN+rVV10's, and its conduction-band bottom 0.24 eV above r²SCAN+rVV10's, whose gap is 3.04 eV with the supercell's settings. These values leave out spin–orbit coupling, which narrows the ground state's gap by 0.04 eV. Unless it is said below, a deep level stays put while those edges move, so its depth changes by that edge's shift.", "The defect's levels aren't settled, since at a charge of +3 and +2 the whole cell rearranged. Started from the same rearrangement, the perfect supercell gains nothing that matters in PBEsol, so the rearrangement is the defect's own, and reaches too far for this cell.", "The study goes on without counting those runs of the defect, so none of the numbers below is settled. That leaves no calculated state at a charge of +3 and +2, though one there may be stable. It may lie far lower, so any formation energy below may be far too high, and any charge beyond those that were calculated is a guess. As the Fermi level rises through the gap, the defect's charge goes from +1 to 0. (+1/0) lies 2.49 eV above the valence-band top and 0.77 eV below the conduction-band bottom.", "At a charge of +1, its 6 nearest Rb (at first 3.32 Å away) move by 0.2 to 0.4 Å outwards. At a charge of 0, with one unpaired electron and 71% of the atoms' spin on six Rb, its 6 nearest Rb (at first 3.32 Å away) move about 0.1 Å outwards.", "Formation energy, not settled: −0.70 eV with the Fermi level in mid-gap (−2.33 eV at the valence-band top and 0.16 eV at the conduction-band bottom), under the conditions of growth that favour the defect most, with a chemical potential, counted from the element at 0 K, of −4.51 eV for Cl, in equilibrium with solid RbAu from Alexandria, solid RbCl from the Materials Project and solid Rb₅Au₄ from OQMD. Under the conditions that favour it least, it costs 0.05 eV more. Where the energy is below zero, the defect would form until it had moved the Fermi level. These energies put the crystal 65 meV per atom above its competing phases of other formulas, so it is taken as level with them, which narrows the chemical potentials' range or fixes them.", "At a charge of 0 the defect can capture a hole from the valence-band top, which frees 2.49 eV. Its luminescence isn't settled, since its levels aren't, so these numbers are only for information. The atoms then move, by 8.5 amu^½ Å in mass-weighted distance, and give 0.44 eV to phonons, so the emission peaks at 2.05 eV. Of that relaxation, 0.23 eV is the correction for the cell's size, mostly for the ions' polarisation beyond it. The motion and its forces are only those within the cell. By the forces that set off that motion, the phonons' mean energy is 11 meV, and so the Huang–Rhys factor is 41. That makes the band 0.16 eV wide at half its height in the cold, and 0.36 eV at 300 K. The two states' parabolas cross 2.4 eV up, which is the classical barrier to capture without light. Any error in HSE06's gap passes into these energies.", "At a charge of +3 and +2 at least one starting structure didn't settle, or rearranged the whole cell, and is left out.", "These further numbers aren't settled. States at a charge of +3 and +2 aren't counted, since the whole cell rearranged. If they are counted, then by r²SCAN+rVV10's own states, at +3, +2, +1, 0 and −1, (+3/+2) lies 0.86 eV above the valence-band top, and (+2/+1) lies 0.87 eV above the valence-band top."]}, "run_times": {"this_property": ["Our DFT code, r²SCAN single point, 2 runs (8 atoms): 7 s (32 k-points) and 20 s (120 k-points) on 4 vCPUs (Intel Xeon).", "Our DFT code, r²SCAN single point with band energies (8 atoms, 32 k-points, bands at 90 k-points): 10 s on 16 vCPUs (Intel Xeon).", "Our DFT code, r²SCAN single point with band energies, 2 runs (8 atoms): 14 s (32 k-points, bands at 45 k-points) and 14 s (54 k-points, bands at 4 k-points) on 4 vCPUs (Intel Xeon).", "Our DFT code, HSE06 single point with band energies (8 atoms, 16 k-points, bands at 4 k-points): 45 s on 16 vCPUs (Intel Xeon).", "Our DFT code, r²SCAN DFPT Γ-point phonons, permittivity and Born charges with their ground state (8 atoms, 32 k-points, further k-points of its own for the field's response): 27 s on 16 vCPUs (Intel Xeon).", "pydefect, finite-size charge corrections, 14 runs: 2 to 3 s each on 4 vCPUs (AMD EPYC), summing to 31 s.", "Its runs, timed or not, include those on the perfect crystal, and any on an element, but not those behind its hull of competing phases."]}}